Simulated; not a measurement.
{"formula": "Zr5PtZn4", "space_group": "P4/mmm", "property": "Bader charges", "method": {"name": "r²SCAN, with Bader's analysis of the density", "program": "our DFT code", "known_error": "In our tests on over 100 crystals, our DFT code's and VASP's mean charges of an element differed by 0.01 e in the median, and by about 0.3 e at most, in perchlorates, where our DFT code's match a calculation with all the electrons."}, "notes": ["Sites are numbered by element in the order of the structure's list, and are given only where an element's atoms differ by 0.05 e or more.", "A Bader charge is not an oxidation state: in a salt it's usually smaller, and in an alloy it also counts how the atoms share the space.", "Our own script averages the atoms' charges, and gives any maximum of the density on a bond between two like atoms of a non-metal or metalloid to those atoms.", "Electrons between the atoms, as in an electride, count as an atom's unless the density has a maximum there.", "The values leave out spin–orbit coupling."], "structure": {"cell": {"a": 3.351, "c": 16.397}, "sites": [["Zr", "1a", 0, 0, 0], ["Zr", "2g", 0, 0, 0.2003], ["Zr", "2g", 0, 0, 0.4008], ["Pt", "1d", 0.5, 0.5, 0.5], ["Zn", "2h", 0.5, 0.5, 0.0999], ["Zn", "2h", 0.5, 0.5, 0.2988]], "relaxed_in": "r²SCAN", "starting_structure": "a calculated one from the Alexandria database"}, "values": {"mean_charges_e": {"Zr": 1.23, "Pt": -1.86, "Zn": -1.07}, "charges_of_unlike_sites_e": {"Zr1": 1.11, "Zr2": 1.1, "Zr3": 1.42}, "mean_basin_volumes_Å3": {"Zr": 16.1, "Pt": 24.5, "Zn": 19.7}}, "ground_state": {"method": "r²SCAN", "program": "our DFT code", "energy_above_hull_meV_per_atom": 49, "magnetic_order": "none"}, "run_times": {"this_property": ["Our DFT code, r²SCAN single point with Bader charges (10 atoms, 484 k-points): 24 s on 4 vCPUs (AMD EPYC)."]}}